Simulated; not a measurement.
{"material": "amorphous Si₀.₆Zr₀.₄O₁.₇₁N₀.₁₉ on GaN", "family": "amorphous insulators on GaN and silicon carbide", "design": {"channel": "GaN", "host": "Si", "guest": "Zr", "share": 0.4, "nitrogen": 0.1}, "what": "one cell of amorphous Si₀.₆Zr₀.₄O₁.₇₁N₀.₁₉", "formula": "Zr15N8O64Si23", "method": "Quenched from the melt with the learned potential PET-MAD, which also gave the vibrations, and relaxed with its cell in r²SCAN (our DFT code). The gap with vibrations is from one snapshot, so its difference from the gap at rest is noisy. A gap is at Γ. It passes over one filled level for every 20 anions, and up to as many empty ones that are spread over fewer than ten atoms. The optical permittivity is from r²SCAN in VASP.", "check_against_measurements": {"summary": "Barriers for holes were compared with 18 photoemission values from three groups, mostly of simple oxides on GaN. A change of insulator within one group's values was 0.63 eV off, against 1.03 eV for predicting no change, but among the metal oxides alone it was hardly better than predicting no change. Barriers for electrons failed the same check (1.6 eV off, no better than no change), and oxynitrides, the interface's own dipole and the other properties are unchecked.", "properties": {"barrier for holes": {"bar": "missed, with an error in a change of 0.63 eV, where 0.5 was allowed and predicting no change gives 1.03", "least_change_taken_as_resolved": "0.65 eV"}}, "failed": {"barrier for electrons": "an error in a change of 1.63 eV, against a bar of 0.50 and 1.60 for predicting no change"}}, "known_limit": "Against 12 measured cases on GaN and SiC, ten of this method's conduction edges were within about 0.8 eV, as often high as low. MgO's was about 3 eV too low, and that of an oxide of Al and Ti 1.5 eV too high. So a change in the barrier for electrons between insulators was no better than predicting none.", "caveats": ["By our own rule, a cell is partly crystallised if its cations' strongest Bragg peak is over half a perfect crystal's. Glassy ones have 0.15 to 0.4 of it, and some lie between.", "The hybrid's gaps of these glasses can miss those of real films by about 2 eV either way. Silica's is 9.9 eV against a measured 8.9 (Afanas'ev and Stesmans, 2000), and MgO's barriers on GaN are 2.3 eV for holes and 0.1 for electrons, against a measured 1.2 and 2.8 (Supardan and colleagues, 2019)."], "quench_ps": 13.8, "partly_crystallised": false, "density_g_cm3": 3.375, "optical_permittivity_zz": 3.101, "gap_ev": {"r2scan": 4.563, "hse06": 5.625, "dielectric_dependent_pbe0": 7.072, "dielectric_dependent_pbe0_with_vibrations": 6.665}, "cations": {"Si": {"anions_around": 4.043, "median_bond_angstrom": 1.638}, "Zr": {"anions_around": 5.867, "median_bond_angstrom": 2.125}}, "largest_force_left_ev_angstrom": 0.046, "structure_from_learned_potential": {"lattice_angstrom": [[11.559, 0.0, 0.0], [0.0, 11.559, 0.0], [0.0, 0.0, 11.559]], "sites_fractional": [["Si", 0.6908, 0.0789, 0.2465], ["O", 0.5538, 0.7363, 0.9358], ["O", 0.4539, 0.2951, 0.2103], ["Si", 0.8325, 0.8385, 0.6672], ["O", 0.7615, 0.5591, 0.0582], ["O", 0.2802, 0.2242, 0.1119], ["O", 0.3262, 0.9718, 0.1748], ["Zr", 0.5963, 0.3513, 0.3426], ["O", 0.5882, 0.9783, 0.2586], ["O", 0.5746, 0.7801, 0.16], ["O", 0.6369, 0.3737, 0.0503], ["O", 0.2785, 0.4032, 0.5571], ["O", 0.7156, 0.352, 0.4693], ["O", 0.1925, 0.9841, 0.7405], ["Zr", 0.9869, 0.0874, 0.2629], ["Si", 0.0754, 0.2579, 0.8107], ["O", 0.1668, 0.8471, 0.2129], ["O", 0.4688, 0.3178, 0.7344], ["Si", 0.4432, 0.1803, 0.7018], ["Si", 0.827, 0.7928, 0.4116], ["O", 0.639, 0.9731, 0.9318], ["Si", 0.6798, 0.1836, 0.7482], ["Si", 0.9088, 0.0531, 0.7835], ["O", 0.3862, 0.1063, 0.8087], ["Zr", 0.4471, 0.4735, 0.6011], ["O", 0.4007, 0.5942, 0.4859], ["O", 0.3617, 0.8901, 0.8751], ["O", 0.458, 0.3927, 0.4251], ["O", 0.1611, 0.6086, 0.8884], ["Zr", 0.7705, 0.6232, 0.791], ["Zr", 0.4325, 0.1197, 0.218], ["O", 0.2366, 0.7133, 0.5833], ["O", 0.1115, 0.901, 0.5598], ["O", 0.7122, 0.0861, 0.1011], ["Si", 0.2906, 0.0102, 0.8452], ["Si", 0.8717, 0.6387, 0.0401], ["N", 0.3472, 0.1737, 0.5938], ["Zr", 0.5517, 0.3777, 0.8988], ["O", 0.0171, 0.6169, 0.4933], ["N", 0.9193, 0.6416, 0.8989], ["O", 0.1233, 0.2542, 0.9407], ["Zr", 0.4069, 0.7724, 0.5235], ["Si", 0.8924, 0.613, 0.5496], ["O", 0.369, 0.543, 0.7368], ["O", 0.2102, 0.6343, 0.3495], ["Si", 0.2432, 0.274, 0.5984], ["Si", 0.6113, 0.1022, 0.9861], ["Zr", 0.0046, 0.7971, 0.1638], ["Zr", 0.2529, 0.8635, 0.0413], ["O", 0.9796, 0.2315, 0.354], ["Si", 0.0879, 0.8949, 0.6979], ["N", 0.8456, 0.4954, 0.6345], ["O", 0.8911, 0.0295, 0.9196], ["Zr", 0.5465, 0.8415, 0.807], ["Si", 0.0601, 0.2994, 0.4415], ["Si", 0.0596, 0.7047, 0.896], ["O", 0.4043, 0.3781, 0.9935], ["Si", 0.5975, 0.8369, 0.285], ["O", 0.3682, 0.738, 0.0695], ["N", 0.633, 0.2059, 0.8867], ["O", 0.6052, 0.1795, 0.291], ["O", 0.3015, 0.4491, 0.2004], ["O", 0.1251, 0.0161, 0.34], ["O", 0.3324, 0.064, 0.3576], ["O", 0.9583, 0.8033, 0.3563], ["O", 0.921, 0.9541, 0.1507], ["N", 0.086, 0.8015, 0.0021], ["O", 0.6521, 0.513, 0.8439], ["O", 0.9719, 0.3518, 0.7879], ["O", 0.9854, 0.3418, 0.5528], ["O", 0.8919, 0.7066, 0.658], ["O", 0.8086, 0.87, 0.5299], ["Zr", 0.2844, 0.4832, 0.3713], ["O", 0.0804, 0.5109, 0.6776], ["O", 0.1822, 0.2861, 0.7251], ["Zr", 0.213, 0.605, 0.7237], ["O", 0.7349, 0.8217, 0.3116], ["O", 0.0993, 0.7686, 0.7653], ["O", 0.8012, 0.659, 0.4542], ["O", 0.619, 0.4995, 0.6098], ["O", 0.0167, 0.1383, 0.7685], ["O", 0.8286, 0.7741, 0.0615], ["O", 0.3798, 0.9352, 0.5908], ["O", 0.7187, 0.3081, 0.6951], ["O", 0.494, 0.1049, 0.0584], ["O", 0.1361, 0.396, 0.3791], ["O", 0.5333, 0.5713, 0.0862], ["O", 0.5173, 0.8017, 0.3899], ["Si", 0.6497, 0.4961, 0.1136], ["Si", 0.1741, 0.1601, 0.0339], ["O", 0.572, 0.1245, 0.6763], ["N", 0.2207, 0.0382, 0.9692], ["O", 0.152, 0.2087, 0.5081], ["N", 0.7243, 0.8026, 0.7612], ["Si", 0.9761, 0.4218, 0.6663], ["O", 0.2744, 0.8625, 0.4033], ["Si", 0.2448, 0.9493, 0.292], ["Si", 0.5023, 0.7058, 0.0638], ["Zr", 0.8004, 0.938, 0.0223], ["Si", 0.3565, 0.3494, 0.121], ["N", 0.9429, 0.9272, 0.7173], ["O", 0.8108, 0.0715, 0.3081], ["O", 0.9674, 0.6282, 0.1404], ["O", 0.7883, 0.0972, 0.7298], ["Si", 0.723, 0.4081, 0.5962], ["O", 0.0724, 0.1392, 0.1271], ["O", 0.4953, 0.7551, 0.672], ["Zr", 0.1265, 0.7438, 0.4443], ["Zr", 0.2611, 0.0254, 0.5219], ["O", 0.659, 0.4794, 0.2511]]}, "structure_after_r2scan": {"lattice_angstrom": [[11.383, -0.336, -0.06], [-0.336, 11.881, 0.111], [-0.06, 0.111, 11.471]], "sites_fractional": [["Si", 0.6897, 0.0812, 0.2483], ["O", 0.5451, 0.734, 0.9344], ["O", 0.4543, 0.2962, 0.2143], ["Si", 0.8285, 0.8344, 0.665], ["O", 0.7485, 0.5699, 0.0508], ["O", 0.2804, 0.2169, 0.1169], ["O", 0.3231, 0.974, 0.176], ["Zr", 0.5987, 0.3536, 0.3408], ["O", 0.5883, 0.9769, 0.2631], ["O", 0.5762, 0.7906, 0.1522], ["O", 0.6272, 0.3826, 0.0595], ["O", 0.2893, 0.3944, 0.548], ["O", 0.7155, 0.3558, 0.4734], ["O", 0.196, 0.9867, 0.7333], ["Zr", 0.9867, 0.0883, 0.2642], ["Si", 0.0824, 0.2546, 0.8061], ["O", 0.1646, 0.8411, 0.2226], ["O", 0.4721, 0.3175, 0.7314], ["Si", 0.446, 0.1834, 0.6992], ["Si", 0.8245, 0.7861, 0.4107], ["O", 0.6313, 0.9749, 0.9316], ["Si", 0.6859, 0.1859, 0.7514], ["Si", 0.9082, 0.048, 0.7825], ["O", 0.39, 0.1097, 0.8094], ["Zr", 0.4511, 0.4755, 0.6038], ["O", 0.4052, 0.5957, 0.4924], ["O", 0.3575, 0.8954, 0.8769], ["O", 0.4677, 0.4055, 0.4225], ["O", 0.161, 0.6204, 0.8897], ["Zr", 0.7633, 0.6194, 0.79], ["Zr", 0.4301, 0.1239, 0.2173], ["O", 0.2381, 0.7147, 0.5804], ["O", 0.1134, 0.8944, 0.5568], ["O", 0.7127, 0.0858, 0.1017], ["Si", 0.291, 0.0128, 0.846], ["Si", 0.8664, 0.6452, 0.0374], ["N", 0.348, 0.1715, 0.59], ["Zr", 0.5505, 0.3673, 0.9025], ["O", 0.0179, 0.6201, 0.4975], ["N", 0.9166, 0.6436, 0.8971], ["O", 0.1337, 0.2509, 0.937], ["Zr", 0.4061, 0.7698, 0.5219], ["Si", 0.8917, 0.6135, 0.5523], ["O", 0.3671, 0.5351, 0.7376], ["O", 0.2188, 0.6347, 0.3513], ["Si", 0.2465, 0.2682, 0.5906], ["Si", 0.6112, 0.1, 0.9869], ["Zr", 0.9978, 0.8027, 0.1645], ["Zr", 0.2556, 0.865, 0.0438], ["O", 0.98, 0.2331, 0.3452], ["Si", 0.0852, 0.8955, 0.6943], ["N", 0.855, 0.4946, 0.6382], ["O", 0.8893, 0.0163, 0.9189], ["Zr", 0.5441, 0.8401, 0.8065], ["Si", 0.0571, 0.3027, 0.4382], ["Si", 0.0595, 0.7103, 0.8955], ["O", 0.3995, 0.3724, 0.9934], ["Si", 0.5975, 0.8392, 0.2819], ["O", 0.3627, 0.7391, 0.0734], ["N", 0.6392, 0.2061, 0.8904], ["O", 0.6076, 0.1803, 0.2869], ["O", 0.3009, 0.4409, 0.2007], ["O", 0.1227, 0.0121, 0.3356], ["O", 0.3345, 0.0636, 0.3597], ["O", 0.9579, 0.7981, 0.3573], ["O", 0.9142, 0.9518, 0.1562], ["N", 0.0862, 0.8034, 0.0041], ["O", 0.6435, 0.5072, 0.8474], ["O", 0.9826, 0.3459, 0.7834], ["O", 0.9828, 0.3433, 0.5493], ["O", 0.8853, 0.7069, 0.6577], ["O", 0.8041, 0.8621, 0.5259], ["Zr", 0.2884, 0.4859, 0.3707], ["O", 0.0964, 0.5075, 0.6745], ["O", 0.1908, 0.281, 0.7193], ["Zr", 0.2218, 0.6124, 0.7283], ["O", 0.7353, 0.8183, 0.3078], ["O", 0.0967, 0.7747, 0.7646], ["O", 0.7973, 0.6547, 0.4557], ["O", 0.6299, 0.5004, 0.6175], ["O", 0.0197, 0.1349, 0.7698], ["O", 0.8277, 0.7769, 0.0513], ["O", 0.3955, 0.934, 0.5925], ["O", 0.7284, 0.3097, 0.6998], ["O", 0.4925, 0.1054, 0.0583], ["O", 0.1322, 0.4056, 0.379], ["O", 0.5244, 0.5783, 0.0986], ["O", 0.5155, 0.7952, 0.3847], ["Si", 0.6403, 0.5045, 0.1175], ["Si", 0.1741, 0.1544, 0.0305], ["O", 0.5745, 0.1336, 0.6741], ["N", 0.2198, 0.0374, 0.9684], ["O", 0.1472, 0.2138, 0.5005], ["N", 0.7188, 0.796, 0.7601], ["Si", 0.9845, 0.4211, 0.6632], ["O", 0.2787, 0.8657, 0.4061], ["Si", 0.2433, 0.9505, 0.2949], ["Si", 0.4967, 0.7072, 0.0659], ["Zr", 0.7912, 0.9354, 0.0279], ["Si", 0.3544, 0.3455, 0.1241], ["N", 0.9404, 0.9286, 0.7123], ["O", 0.8104, 0.0702, 0.312], ["O", 0.9564, 0.6376, 0.1455], ["O", 0.7883, 0.0986, 0.7334], ["Si", 0.728, 0.4089, 0.6007], ["O", 0.0664, 0.1334, 0.1198], ["O", 0.4812, 0.75, 0.679], ["Zr", 0.1297, 0.741, 0.4338], ["Zr", 0.2718, 0.0148, 0.5304], ["O", 0.6621, 0.4874, 0.255]]}, "run_times": ["r²SCAN and HSE06 on the channel's crystal in our DFT code (4 atoms): 11 s on 16 vCPUs (Intel Xeon).", "melt, quench and vibrations of the glass with PET-MAD, 6 runs (110 atoms): 1,999 to 2,077 s each on 4 vCPUs (AMD EPYC).", "r²SCAN relaxation of the glass in our DFT code, 6 runs (110 atoms): 209 to 580 s each on 16 vCPUs (Intel Xeon).", "levels of the glass in our DFT code, once with HSE06 and twice with dielectric-dependent PBE0, 6 runs (110 atoms): 206 to 447 s each on 16 vCPUs (AMD EPYC, Intel Xeon).", "melt and quench of the insulator on the channel with PET-MAD, 10 runs (293 atoms): 727 to 2,037 s each on 16 vCPUs (AMD EPYC, Intel Xeon).", "r²SCAN relaxation of the stack in our DFT code, 10 runs (383 atoms): 413 to 1,326 s each on 16 vCPUs (AMD EPYC, Intel Xeon)."]}